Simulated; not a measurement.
{"formula": "Tl2CuCdF6", "space_group": "I4/mmm", "property": "magnetic ordering temperature, exchange couplings and magnons", "method": {"name": "r²SCAN+U (U = 3 eV on Cu) fit to collinear orders' energies, with a classical Monte Carlo", "program": "The DFT code and UppASD 6.0.2", "known_error": "Our tests had too few crystals with such spins to give its error."}, "notes": ["The couplings are from the energies of collinear orders, with the relaxed crystal held. 14 runs were made, in cells of up to 40 atoms. The k-meshes have 16 to 36 points.", "The Curie–Weiss temperature is much rougher than an ordering temperature, and can have the wrong sign where couplings compete.", "With the same couplings, quantum spins S would have mean-field and Curie–Weiss temperatures (S + 1)/S times as large as these classical ones.", "With a U the couplings and magnons may still be too strong. Classical spins order too low, which can hide that in the temperature.", "The values leave out spin–orbit coupling.", "The remaining notes are on the crystal's structure and ground state.", "In our tests on five chlorides and bromides, the gap in r²SCAN with a U was up to 1.5 eV too narrow. We have tested no fluoride, whose gap may be several eV too narrow.", "r²SCAN+U can choose the wrong magnetic order, or give one to a crystal that really has none.", "Where Cu is beyond divalent, the gap and the moments can be false: r²SCAN with a U gave both to LaCuO₃, whose films are paramagnetic metals (Wang et al., arXiv:2504.07369, 2025)."], "caution": "Some of these results are doubtful; see the notes after them.", "values": {"neel_temperature_K": null}, "structure": {"cell": {"a": 5.899, "c": 8.902}, "sites": [["Tl", "4d", 0, 0.5, 0.25], ["Cu", "2a", 0, 0, 0], ["Cd", "2b", 0, 0, 0.5], ["F", "4e", 0, 0, 0.2555], ["F", "8h", 0.2311, 0.2311, 0]], "relaxed_in": "r²SCAN+U (U = 3 eV on Cu)", "starting_structure": "a calculated one from the Alexandria database"}, "ground_state": {"method": "r²SCAN+U", "program": "dft", "energy_above_hull_meV_per_atom": 5, "magnetic_order": "antiferromagnetic"}, "notes_on_the_results": {"notes": ["Without a U, this fit gave KCuF₃ five times its measured temperature, so with spins on Cu none of the figures below is given as a value.", "They are fitted to E = −Σ J e·e over pairs of unit vectors, so a positive J favours parallel spins. There are 4 couplings, out to 8.9 Å, which take in those of longer bonds. Of the couplings, 1 is too small to tell from none, and taken as none. The fit misses the energies by 0.00 meV per spin, where those energies span 3.7 meV per spin. The spins are Cu 1.0 μB, by the orders' net moments.", "The chief couplings in meV, each with the first atom's number of such neighbours and how their spins lie: Cu–Cu −0.82 (4 at 5.90 Å, opposed), +0.10 (8 at 6.10 Å, half opposed), 0.00 (4 at 8.34 Å, parallel).", "All of one atom's couplings add up to: Cu +3.28 meV. In such a sum each counts as positive where it favours this order. In the model, parallel spins lie 2.9 meV per spin above this order, with the structure held.", "In the model this order is stable against every small turn, so no spiral, canting or other order lies lower.", "In a classical Monte Carlo (UppASD) it orders at 5.3 K, against 13 K in mean field. In one direction its order has next to no stiffness, since its layers or chains are hardly coupled or since couplings cancel, and a lone layer or chain of such spins never quite orders. So the Monte Carlo's figure is only an estimate: the temperature at which the order spreads across the finite sample that was simulated, or across one of its layers. Whether and where the real crystal orders would depend on its anisotropy and on quantum fluctuations, which are left out. The Curie–Weiss temperature is −9.5 K for these classical spins.", "Magnons, by UppASD's linear spin-wave theory without anisotropy: their band is 7.3 meV wide, and long waves travel at 4.1 km/s in the fastest direction. The long waves' speed in the slowest direction couldn't be settled."]}, "run_times": {"this_property": ["r²SCAN+U single point, 10 runs (spin-polarised): from 26 s (20 atoms, 36 k-points) to 73 s (40 atoms, 16 k-points) on 4 vCPUs (Intel Xeon), summing to 7.9 min.", "r²SCAN+U single point, 4 runs (40 atoms, 16 k-points, spin-polarised): 14 to 24 s each on 16 vCPUs (Intel Xeon), summing to 75 s.", "UppASD, classical Heisenberg Monte Carlo temperature scan with the model's ground state and spin waves (2 spins and 16 couplings per cell, supercells of some thousands of spins): 38 s on 16 vCPUs (AMD EPYC).", "Together these used 62 vCPU-minutes."]}}